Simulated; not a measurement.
{"formula": "YCoIn5", "space_group": "P4/mmm", "property": "Bader charges", "method": {"name": "r²SCAN, with Bader's analysis of the density", "program": "our DFT code", "known_error": "In our tests on over 100 crystals, our DFT code's and VASP's mean charges of an element differed by 0.01 e in the median, and by about 0.3 e at most, in perchlorates, where our DFT code's match a calculation with all the electrons."}, "notes": ["Sites are numbered by element in the order of the structure's list, and are given only where an element's atoms differ by 0.05 e or more.", "A Bader charge is not an oxidation state: in a salt it's usually smaller, and in an alloy it also counts how the atoms share the space.", "Our own script averages the atoms' charges, and gives any maximum of the density on a bond between two like atoms of a non-metal or metalloid to those atoms.", "Electrons between the atoms, as in an electride, count as an atom's unless the density has a maximum there.", "The remaining notes are on the crystal's structure and ground state.", "r²SCAN puts the magnetic metals Cr, Fe and Co too low in energy beside many of their compounds, so one that has been made can seem unstable, most of all where that element is among its competing phases."], "values": {"mean_charges_e": {"Y": 1.47, "Co": -0.49, "In": -0.2}, "charges_of_unlike_sites_e": {"In1": -0.56, "In2": -0.1}, "mean_basin_volumes_Å3": {"Y": 16.7, "Co": 15.8, "In": 24.3}}, "structure": {"cell": {"a": 4.545, "c": 7.454}, "sites": [["Y", "1a", 0, 0, 0], ["Co", "1b", 0, 0, 0.5], ["In", "1c", 0.5, 0.5, 0], ["In", "4i", 0, 0.5, 0.3078]], "relaxed_in": "r²SCAN", "starting_structure": "a calculated one from the Materials Project"}, "ground_state": {"method": "r²SCAN", "program": "our DFT code", "energy_above_hull_meV_per_atom": 1, "magnetic_order": "none"}, "run_times": {"this_property": ["Our DFT code, r²SCAN single point with Bader charges (7 atoms, 576 k-points): 37 s on 4 vCPUs (AMD EPYC)."]}}